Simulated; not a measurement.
{"formula": "Y4C3", "space_group": "I-43d", "property": "core-level shift in X-ray photoemission", "of": {"line": "Y 3d", "reference": "yttrium, in space group 194"}, "method": {"name": "r²SCAN without spin–orbit coupling, with a core electron taken out of one atom in a supercell of 56 atoms, and the valence electrons relaxed (ΔSCF). Our own script subtracts the reference crystal's result", "program": "VASP 6.6.1, with our DFT code and pydefect 0.10.1 for a charged supercell's images", "known_error": "In our tests on 31 lines of mostly covalent crystals with a gap and no oxygen or halogen, it missed the measured shifts by 0.3 eV on average, usually too high, and by about 0.9 in diamond, AlN and ZnS, while in ionic oxides most shifts were about 1 eV too high."}, "notes": ["The hole leaves the supercell charged. The screening part includes a correction of +0.15 eV for its periodic images, with the electrons' permittivity of 13.8 that our DFT code gives in r²SCAN.", "Counted from the valence band's top, as the known error's measurements of such crystals are too, a shift tells as much of that top as of the atom's charge. Counted from the Fermi level, as most spectra are, the line would lie higher by up to that top's real distance from the conduction band. The top is r²SCAN's, whose error differs between kinds of state, so a small shift between two crystals with unlike tops may be the functional's.", "A positive shift is a higher binding energy than the reference's. The initial-state part is from the level's depth in the ground state, and the screening part is positive where the hole is screened less well than in the reference. Satellites, vibrations and surfaces are left out.", "The level's depth is from the crystal's own cell, and the screening part from two runs of the supercell with the same settings, with the hole and without. There the hole's atom is a species of its own, and the others may have softer PAW files.", "The reference was calculated at its measured structure.", "The remaining notes are on the crystal's structure and ground state.", "In an intermetallic compound, boride, carbide or silicide of a transition metal, the gap in r²SCAN can be too wide as well as too narrow."], "values": {"binding_energy_from_the_valence_band_top_eV": 155.4, "binding_energy_shift_eV": -0.4, "initial_state_part_eV": -1.24, "screening_part_eV": 0.84, "counted_from": "the valence band's top", "reference_counted_from": "the Fermi level"}, "structure": {"cell": {"a": 7.879}, "sites": [["Y", "16c", 0.0447, 0.0447, 0.0447], ["C", "12a", 0.375, 0, 0.25]], "relaxed_in": "r²SCAN", "starting_structure": "a calculated one from the Alexandria database"}, "ground_state": {"method": "r²SCAN", "program": "our DFT code", "energy_above_hull_meV_per_atom": 52, "magnetic_order": "none"}, "run_times": {"this_property": ["Our DFT code, r²SCAN DFPT permittivity and Born charges with their ground state (14 atoms, 5×5×5 k-mesh, 7×7×7 k-mesh for the density and further k-points of its own for the field's response): 30 s on 16 vCPUs (AMD EPYC).", "pydefect, image-charge correction: 2 s on 4 vCPUs (AMD EPYC).", "Its runs, timed or not, include those on its reference."]}}